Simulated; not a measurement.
{"formula": "C36H34O4", "space_group": "P-1", "property": "orbital make-up of the electronic states", "method": {"name": "r²SCAN+rVV10, with Löwdin's projections of the states", "program": "our DFT code", "known_error": "In our tests on 61 crystals, our DFT code and VASP agreed within 0.05 eV on a centre and 1 point on a share nine times in ten, but another choice of orbitals often changes a share by 10 to 60% of itself, and typically moves a centre by 0.1 eV, or by 0.3 for an early metal's d and 0.7 for a metal's p."}, "notes": ["Our DFT code projects the states on free atoms' orbitals, made orthogonal by Löwdin's method, and our own script averages over energy, so counts and shares are approximate.", "A shell's centre is the mean energy of the middle 80% of its filled states, over all its element's atoms, and its marks are the means around their 10% and 90% points. Its count includes its share of the bonds, so a formally empty shell has one too.", "Energies are from the valence-band top, and states are counted down to −12 eV. A shell may have gaps between its marks, so its centre is a mean and needn't be a level. Weight in a distant band can pull a mark far out, and the centre too.", "The shares of the highest filled and the lowest empty state are means over any states that are degenerate with them. Those within 0.3 eV can differ, since a flatter band nearby can outweigh that state.", "The rest of the states lies in shells that aren't named, such as most elements' outer s, or in no orbital, as between the atoms."], "caution": "Some of these results are doubtful; see the notes after them.", "values": {"filled_shells": {"C 2p": {"electrons_per_atom": 2.8, "centre_eV": -5.46, "lower_mark_eV": -9.7, "upper_mark_eV": -2.1}, "H 1s": {"electrons_per_atom": 0.7, "centre_eV": -6.03, "lower_mark_eV": -10.4, "upper_mark_eV": -3.2}, "O 2p": {"electrons_per_atom": 4.3, "centre_eV": -5.1, "lower_mark_eV": -8.8, "upper_mark_eV": -1.5}}, "shares_within_0.3_eV_of_the_valence_band_top_percent": {"C 2p": 94, "O 2p": 4, "H 1s": 2, "the rest": 1}, "shares_within_0.3_eV_of_the_conduction_band_bottom_percent": {"C 2p": 80, "O 2p": 17, "the rest": 3}, "shares_of_the_highest_filled_state_percent": {"C 2p": 95, "O 2p": 3, "H 1s": 2, "the rest": 1}, "shares_of_the_lowest_empty_state_percent": {"C 2p": 78, "O 2p": 18, "the rest": 3}}, "structure": {"cell": {"a": 4.843, "b": 11.444, "c": 12.152, "alpha": 105.68, "beta": 97.46, "gamma": 91.61}, "sites": [["C", "2i", -0.0056, 0.2893, 0.4527], ["C", "2i", 0.0243, 0.8652, 0.207], ["C", "2i", 0.0421, 0.816, 0.5113], ["C", "2i", 0.0389, 0.4843, 0.8428], ["C", "2i", 0.0586, 0.0384, 0.8356], ["C", "2i", 0.1002, 0.6439, 0.1922], ["C", "2i", 0.1039, 0.2621, 0.8267], ["C", "2i", 0.1715, 0.4216, 0.1676], ["C", "2i", 0.196, 0.6917, 0.6367], ["C", "2i", 0.2275, 0.3785, 0.5067], ["C", "2i", 0.259, 0.9009, 0.565], ["C", "2i", 0.2698, 0.9095, 0.2862], ["C", "2i", 0.285, 0.912, 0.9514], ["C", "2i", 0.2825, 0.0209, 0.9187], ["C", "2i", 0.3259, 0.0284, 0.2876], ["C", "2i", 0.418, 0.7751, 0.689], ["C", "2i", 0.4511, 0.8821, 0.655], ["C", "2i", 0.4958, 0.8914, 0.0304], ["H", "2i", 0.071, 0.3302, 0.1472], ["H", "2i", 0.1037, 0.1712, 0.5594], ["H", "2i", 0.1145, 0.8439, 0.9149], ["H", "2i", 0.1695, 0.6101, 0.6645], ["H", "2i", 0.1475, 0.5057, 0.9317], ["H", "2i", 0.2004, 0.487, 0.788], ["H", "2i", 0.195, 0.6657, 0.2827], ["H", "2i", 0.2724, 0.6464, 0.1422], ["H", "2i", 0.1928, 0.2875, 0.9181], ["H", "2i", 0.279, 0.2677, 0.7788], ["H", "2i", 0.2477, 0.4534, 0.4654], ["H", "2i", 0.2852, 0.4439, 0.2553], ["H", "2i", 0.3263, 0.4198, 0.1092], ["H", "2i", 0.2837, 0.9824, 0.537], ["H", "2i", 0.3947, 0.8582, 0.3343], ["H", "2i", 0.4352, 0.2399, 0.2419], ["H", "2i", 0.4823, 0.808, 0.0554], ["O", "2i", 0.1262, 0.0599, 0.2135], ["O", "2i", 0.3921, 0.3757, 0.5909]], "relaxed_in": "r²SCAN+rVV10", "starting_structure": "a measured one from the Crystallography Open Database"}, "ground_state": {"method": "r²SCAN+rVV10", "program": "our DFT code", "energy_above_hull_meV_per_atom": 165, "magnetic_order": "none"}, "notes_on_the_results": {"notes": ["What a shell has below the lowest energy that is counted, as in the 2s bands of N, O and F, is left out, so its count can be short. That limit may run through a band here, so the marks and centres of H 1s may depend on it.", "The remaining notes are on the crystal's structure and ground state.", "Its volume ends 6% smaller than in the measured structure from which it began. The calculation leaves out thermal and zero-point expansion.", "In our tests on crystals of molecules, so narrow a gap in r²SCAN+rVV10 was typically 25 to 40% narrower than HSE06's, which may itself be too narrow."]}, "run_times": {"this_property": ["Our DFT code, r²SCAN+rVV10 single point with density of states (74 atoms, 54 k-points, 300-point k-mesh for the density of states): 4.1 min on 16 vCPUs (Intel Xeon)."]}}